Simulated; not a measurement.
{"formula": "MgPd4Sn", "space_group": "C2/m", "property": "electric field gradients and quadrupole couplings", "method": {"name": "r²SCAN", "program": "our DFT code", "known_error": "In our tests on 74 crystals, 83 quadrupole couplings of various elements lay typically 10% from the measured ones, and within 25% four times in five, though small ones can be far off."}, "notes": ["The gradients are for atoms at rest. Vzz is the tensor's principal value of largest size. A coupling is the size of eQVzz/h, for the isotope's tabulated quadrupole moment Q (Stone, IAEA, INDC(NDS)-0833, 2021). A site's number counts its element's sites in the structure's order.", "Spin–orbit coupling is left out, which can move the gradients at and beside Sn. In our tests it moved some heavy elements' by next to nothing, and Bi's in Bi₂Se₃ by over half."], "caution": "Some of these results are doubtful; see the notes after them.", "structure": {"cell": {"a": 9.309, "b": 3.704, "c": 5.89, "beta": 108.87}, "sites": [["Mg", "2a", 0, 0, 0], ["Pd", "4i", 0.3353, 0, 0.1688], ["Pd", "4i", 0.341, 0, 0.6712], ["Sn", "2c", 0, 0, 0.5]], "relaxed_in": "r²SCAN", "starting_structure": "a calculated one from the Alexandria database"}, "values": {"sites": {"Mg": {"Vzz_1e21_V_per_m2": 0.77, "asymmetry": 0.75, "Vzz_axis": "along c (towards a neighbouring Sn)", "isotope": "25Mg", "quadrupole_coupling_size_MHz": 3.73, "highest_NQR_line_MHz": 1.03}, "Pd1": {"Vzz_1e21_V_per_m2": 2.58, "asymmetry": 0.76, "isotope": "105Pd", "quadrupole_coupling_size_MHz": 41.2, "highest_NQR_line_MHz": 11.3}, "Pd2": {"Vzz_1e21_V_per_m2": 3.11, "asymmetry": 0.47, "isotope": "105Pd", "quadrupole_coupling_size_MHz": 49.6, "highest_NQR_line_MHz": 14.3}, "Sn": {"Vzz_1e21_V_per_m2": -1.54, "asymmetry": 0.97}}}, "ground_state": {"method": "r²SCAN", "program": "our DFT code", "energy_above_hull_meV_per_atom": 93, "magnetic_order": "none"}, "notes_on_the_results": {"notes": ["The gradient at Pd1 and Pd2 is what is left of large parts that cancel. In our repeats of gradients over 0.3 × 10²¹ V/m² that passed our other checks, our DFT code's and VASP's sizes differed by over a quarter at 3 of 36 sites of Pd and 12 of 55 of Pt.", "At Pd1, Pd2 and Sn, a coarser mesh of k-points may change the gradient by up to a quarter, or by 0.04 × 10²¹ V/m² where it is small.", "Where the asymmetry is near 1, Vzz's sign and axis say little."]}, "run_times": {"this_property": ["Our DFT code, r²SCAN single point with electric field gradients, 2 runs (6 atoms): 36 s (1,944 k-points) and 44 s (4,200 k-points) on 16 vCPUs (Intel Xeon)."]}}